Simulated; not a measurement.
{"formula": "Ni2Bi3", "space_group": "R-3c", "property": "relaxed structure and formation energy", "method": {"name": "r²SCAN", "program": "dft", "known_error": "On compounds other than oxides and halides in our tests, it missed measured formation enthalpies by 0.06 eV per atom and volumes by 1.6% on average. Its competing phases and elements may have used any of our builds. Put on one zero, their energies agreed within 0.13 meV per atom in nine of ten, but about one magnetic run in fifty ended in another state."}, "notes": ["A learned potential took the relaxation's first steps, and DFT finished it. No distortion of lower symmetry was looked for, except any that an order of spins or orbitals brings, so the crystal may be unstable against one.", "The values with spin–orbit coupling rest on a further run, with no atom moved. All the others leave it out. In our tests on four compounds of Pb, formation energies lay 0.12 eV per atom below measured enthalpies on average without the coupling, and 0.03 below with it.", "The hull is built from a list of measured and predicted phases of these elements, in the same method. Most of those were relaxed by a learned potential and then loosely by DFT, which in a few left the potential's cell as it was.", "In our tests the cohesive energies of 22 transition metals missed by 0.4 eV per atom on average, and a compound carries its elements' errors in proportion.", "Without spin–orbit coupling, which lowers free atoms of Tl, Pb, Bi and Po, the cohesive energy is too high.", "The states at the Fermi level are averaged over about 0.1 eV.", "The formation energy is relative to ferromagnetic fcc Ni and rhombohedral Bi.", "Our list of phases has no other structure of this formula, so none was compared."], "values": {"formation_energy_eV_per_atom": 0.034, "energy_above_hull_meV_per_atom": 34, "cohesive_energy_eV_per_atom": 3.2, "band_gap_eV": 0.0, "states_at_fermi_level_per_eV_per_atom": 0.55, "unenhanced_sommerfeld_coefficient_mJ_per_K2_per_mol_of_atoms": 1.29, "density_g_per_cm3": 11.15, "volume_Å3_per_atom": 22.16, "magnetic_order": "none", "formation_energy_with_spin_orbit_eV_per_atom": 0.086, "band_gap_with_spin_orbit_eV": 0.0, "states_at_fermi_level_with_spin_orbit_per_eV_per_atom": 0.54, "dimensions_of_bonding": 3, "is_polar": false, "nearest_neighbours_Å": {"Ni–Bi": 2.65}, "neighbours": {"Ni": "6 Bi (3 at 2.65 and 3 at 2.70 Å) and 1 Ni at 2.69 Å", "Bi": "4 Ni (2 at 2.65 and 2 at 2.70 Å)"}, "shortest_distances_of_other_pairs_Å": {"Bi–Bi": 3.53}, "lowest_mixture_of_other_formulas": [{"formula": "Bi", "share_of_atoms": 0.6}, {"formula": "Ni", "share_of_atoms": 0.4}], "energy_above_that_mixture_meV_per_atom": 34}, "structure": {"cell": {"a": 6.86, "c": 16.314}, "sites": [["Ni", "12c", 0, 0, 0.1677], ["Bi", "18e", 0.3416, 0, 0.25]], "relaxed_in": "r²SCAN", "before_relaxation": {"source": "a calculated one from the Alexandria database", "space_group": "R-3c", "cell": {"a": 6.888, "c": 16.612}, "sites": [["Ni", "12c", 0, 0, 0.1698], ["Bi", "18e", 0.3455, 0, 0.25]]}}, "notes_on_the_results": {"notes": ["The relaxed crystal is itself among the listed phases, one from Alexandria.", "No lower state came from starting with parallel or opposed spins."]}, "run_times": {"relaxation_and_ground_state": ["The learned potential PET-OMat, first guess at the structure, which DFT may not use (10 atoms): 7 s on 4 vCPUs (Intel Xeon).", "r²SCAN single point, 11 runs (10 atoms): from 6 s (6×6×6 k-mesh, light settings) to 24 s (175 k-points, spin-polarised, light settings) on 4 vCPUs, summing to 2.5 min.", "r²SCAN single point (20 atoms, 108 k-points, spin-polarised, light settings): 3 s on one H100 GPU.", "r²SCAN single point (20 atoms, 98 k-points, spin-polarised, light settings): 13 s on 16 vCPUs (AMD EPYC).", "r²SCAN relaxation (10 atoms, 6×6×6 k-mesh, 5 steps): 13 s on 4 vCPUs (AMD EPYC 9R05).", "r²SCAN single point with band energies (10 atoms, 6×6×6 k-mesh, bands at 111 k-points): 8 s on 16 vCPUs (AMD EPYC).", "r²SCAN single point with density of states (10 atoms, 108 k-points, 864-point k-mesh for the density of states): 5 s on 16 vCPUs (AMD EPYC).", "r²SCAN+SOC single point with density of states (10 atoms, 108 k-points, 864-point k-mesh for the density of states): 69 s on 16 vCPUs (Intel Xeon).", "Together these used 37 vCPU-minutes and 3 s of an H100."]}}